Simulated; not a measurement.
{"formula": "RbNdMo2O8", "space_group": "Pbcn", "property": "point defect", "of": {"defect": "Rb vacancy"}, "method": {"name": "r²SCAN supercell at one k-point, searched from several starting structures in PBEsol, corrected for its size, and set against HSE06's band edges", "program": "VASP 6.6.1, with our DFT code for the band edges and the permittivity, and pydefect 0.10.1 for the correction", "known_error": "This sort of defect wasn't checked systematically, but donors' levels deeper than 0.1 eV were 0.4 eV from measured ones on average, and anion vacancies' 0.6 eV, and localised holes were up to 0.8 eV too deep; formation energies were 0.5 eV off for Schottky and Frenkel pairs, nearly all in halides, and a like calculation of neutral oxygen vacancies was 0.8 eV off."}, "notes": ["Aligned by the mean electrostatic potential, HSE06's valence-band top lies 0.70 eV below r²SCAN's, and its conduction-band bottom 0.36 eV above r²SCAN's, whose gap is 4.07 eV with the supercell's settings. The 4f electrons of Nd are held in the core, so any band edge, level or trapping that they would bring is left out. Unless it is said below, a deep level stays put while those edges move, so its depth changes by that edge's shift.", "In such a compound of Mo, HSE06's gap may be too wide as well as too narrow, and the levels' depths err with it. The edges' error also passes into the formation energies of charged states, and of those with a shallow or localised carrier.", "The remaining notes are on the crystal's structure and ground state.", "Nd is calculated as trivalent, with its 4f electrons held in the core, so their moment and levels are left out. Its PAW file is pslibrary's, regenerated with an added f projector that was set by agreement with VASP.", "The gap in r²SCAN is usually too narrow, but the 4f levels that are left out, above all Pr's and Tb's, can really lie inside a wide gap, and make the real one narrower still."], "caution": "Some of these results are doubtful; see the notes after them.", "values": {"host_band_gap_eV": 5.13, "stable_charges": [0, -1], "further_charges_may_be_stable": true, "transition_levels": [{"charges": "0/-1", "above_valence_band_eV": 1.28, "below_conduction_band_eV": 3.85, "kind": "hole localised at the defect"}], "formation_energy_with_fermi_level_at_valence_band_top_eV": {"+1": 2.89, "0": 2.09, "-1": 3.37}, "formation_energy_with_fermi_level_in_mid_gap_eV": 0.81, "growth_for_these_energies": {"favours_the_defect": "most", "chemical_potentials_from_elements_at_0_K_eV": {"Rb": -3.69}, "in_equilibrium_with": ["O₂ gas at 1000 K and 1 bar", "solid Nd₂Mo₄O₁₅ from the Materials Project"]}, "opposite_growth": {"chemical_potentials_from_elements_at_0_K_eV": {"Rb": -1.77}, "in_equilibrium_with": ["solid Rb₂MoO₄ from the Materials Project", "solid NdMo₅O₈", "solid Nd₅Mo₂O₁₂ (structure by analogy)"], "adds_to_formation_energy_eV": 1.92}, "unpaired_electrons": {"0": 1, "-1": 0}, "capture_of_a_carrier": {"charge_before": 0, "captures": "electron", "zero_phonon_line_eV": 3.85, "relaxation_energy_eV": 1.43, "mean_phonon_energy_meV": 56, "huang_rhys_factor": 25.4, "classical_barrier_to_nonradiative_capture_eV": 1.03, "emission_peak_if_radiative_eV": 2.42, "emission_width_at_300_K_eV": 0.75}}, "structure": {"cell": {"a": 5.184, "b": 19.056, "c": 8.261}, "sites": [["Rb", "4c", 0, 0.2299, 0.25], ["Nd", "4c", 0, 0.9933, 0.25], ["Mo", "8d", 0.0197, 0.3995, 0.5158], ["O", "8d", 0.1034, 0.3156, 0.9748], ["O", "8d", 0.2348, 0.4091, 0.683], ["O", "8d", 0.2205, 0.4015, 0.3431], ["O", "8d", 0.2452, 0.4629, 0.0011]], "relaxed_in": "r²SCAN", "starting_structure": "a measured one from the Crystallography Open Database"}, "ground_state": {"method": "r²SCAN", "program": "our DFT code", "energy_above_hull_meV_per_atom": 0, "magnetic_order_without_4f_moments": "none"}, "notes_on_the_results": {"notes": ["Charges from +3 to −1 were calculated, in a supercell of 96 atoms whose images lie 9.8 Å apart. There, at one mean-value k-point, away from Γ, VASP relaxed twelve defect structures with PBEsol, and then, with r²SCAN, the best at each charge that the defect held. A relaxation stops, often at its first step in the second functional, once it is predicted to gain under 4 meV more in the first or 8 meV in the second, and that gain is counted. One that runs out of steps may have up to 50 meV left. The size correction (after Kumagai and Oba) uses a static permittivity taken as 6.3 to 10.4 by axis. In our DFT code's perturbation theory with r²SCAN a polar vibration is too near zero in frequency to fix the permittivity, and that vibration is taken as real and very soft.", "At the level (0/−1) the hole is localised on a single O (one with 1 Mo, 1 Nd and 1 Rb neighbours). Its energy is taken from the orbital that it empties, in the distorted cell with that orbital filled, since r²SCAN would spread it out, and moves with the valence-band top from r²SCAN to HSE06. It isn't known whether the defect can turn positive, since no starting structure put a second hole into the first one's distortion.", "At a charge of −1, its 6 nearest O (at first 2.85 to 3.04 Å away) move about 0.05 Å outwards. At a charge of 0 the defect has the localised hole. 59% of its orbital is on one O, with 30% in all on two more O nearby. The first O's bond to Mo, of 1.79 Å, lengthens by 0.13 Å, its bond to Nd, of 2.36 Å, lengthens by 0.15 Å, and its bond to Rb, of 3.02 Å, lengthens by 0.16 Å.", "At a charge of +1 it or the atoms near it can rearrange, but the best such structure that was found misses being stable by 0.80 eV where it comes nearest: its 6 nearest O (at first 2.85 to 3.04 Å away) move by up to 0.1 Å outwards and 0.3 Å inwards, and two O have formed a bond of 1.55 Å.", "At a charge of 0 the defect can capture an electron from the conduction-band bottom, which frees 3.85 eV. The atoms then move, by 5.4 amu^½ Å in mass-weighted distance, and give 1.43 eV to phonons, so the emission peaks at 2.42 eV. Of that relaxation, 0.27 eV is the correction for the cell's size, mostly for the ions' polarisation beyond it. The motion and its forces are only those within the cell. By the forces that set off that motion, the phonons' mean energy is 56 meV, and so the Huang–Rhys factor is 25. That makes the band 0.67 eV wide at half its height in the cold, and 0.75 eV at 300 K. The two states' parabolas cross 1.0 eV up, which is the classical barrier to capture without light. Any error in HSE06's gap passes into these energies. Stiff modes rule the phonons' mean energy, so the Huang–Rhys factor is a lower bound. The electron is taken from its band's edge, though by this method it first traps itself in this crystal, by 0.72 eV, which would lower the zero-phonon line by as much. In our tests in GaN, this method's emission peaks were 0.15 to 0.9 eV too low.", "With the Fermi level at the valence-band top, Nd on Rb's site and a distant vacancy of Nd together cost 1.7 eV less, so there this vacancy may turn into such a pair. By this method a hole also traps itself in the perfect crystal, by 0.89 eV, so no more than the rest of its depth binds it to the defect.", "O₂ is taken as no richer than at 1000 K and 1 bar, and all else is at 0 K. With the Fermi level less than 1.76 eV below the conduction-band bottom its energy is below zero, so it would form until it had pushed the Fermi level back."]}, "run_times": {"this_property": ["Our DFT code, r²SCAN single point (48 atoms, 12 k-points): 31 s on 4 vCPUs (AMD EPYC).", "Our DFT code, HSE06 single point with band energies (48 atoms, 8 k-points, bands at 1 k-point): 2.8 min on 32 vCPUs (AMD EPYC).", "Our DFT code, r²SCAN single point with band energies (48 atoms, 24 k-points, bands at 4 k-points): 17 s on 16 vCPUs (AMD EPYC).", "Our DFT code, r²SCAN DFPT Γ-point phonons, permittivity and Born charges with their ground state (48 atoms, 12 k-points): 29 min on 16 vCPUs (AMD EPYC).", "pydefect, finite-size charge corrections, 20 runs: 2 to 4 s each on 4 vCPUs, summing to 56 s.", "Its runs, timed or not, include those on the perfect crystal, and any on an element, but not those behind its hull of competing phases."]}}